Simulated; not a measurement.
{"formula": "Mg3BeAl8O16", "space_group": "P6_3mc", "property": "infrared spectrum", "method": {"name": "r²SCAN, from the harmonic vibrations at Γ and the Born charges", "program": "dft", "known_error": "In our tests of r²SCAN on 200 measured infrared and Raman lines of 41 crystals, half of the frequencies were within 1.6% and nine in ten within 7%, soft ones worst, but no intensity was compared with a measurement."}, "notes": ["By symmetry, the optical modes are 28E2, seen in Raman spectra alone; 21A1 + 27E1, seen in both Raman and infrared spectra; and 6A2 + 22B1 + 6B2, seen in neither.", "Only a few kinds of bond are examined in naming a mode's motion, so it may also stretch others.", "The lines are at their harmonic, transverse frequencies. Stability away from Γ wasn't calculated. Intensities are areas, averaged over directions and for a mole of the formula as it's written. A relative one has the largest as 100, and is null where symmetry forbids the line. Brackets give the direction of the field that is absorbed. Only the main shares of the kinetic energy are given.", "The remaining notes are on the crystal's structure and ground state.", "The gap in r²SCAN is typically 20 to 30% too narrow, by our tests."], "caution": "The crystal's structure or ground state is in some doubt; see the notes after the results.", "values": {"infrared_active_lines": 48, "strongest_line_cm-1": 489, "its_intensity_km_per_mol": 7145, "total_intensity_km_per_mol": 20179, "highest_polar_longitudinal_frequency_cm-1": 986, "lines": [{"frequency_cm-1": 91, "symmetry": "E2", "relative_intensity": null, "raman_active": true, "kinetic_energy": "O 47%, Al 42%"}, {"frequency_cm-1": 97, "symmetry": "E2", "relative_intensity": null, "raman_active": true, "kinetic_energy": "O 44%, Al 39%, Mg 16%"}, {"frequency_cm-1": 151, "symmetry": "E1 (⊥ c)", "relative_intensity": 0, "raman_active": true, "kinetic_energy": "Al 47%, O 45%"}, {"frequency_cm-1": 188, "symmetry": "B1", "relative_intensity": null, "raman_active": false, "kinetic_energy": "O 46%, Al 40%"}, {"frequency_cm-1": 191, "symmetry": "B1", "relative_intensity": null, "raman_active": false, "kinetic_energy": "O 45%, Al 39%"}, {"frequency_cm-1": 231, "symmetry": "E1 (⊥ c)", "relative_intensity": 0, "raman_active": true, "kinetic_energy": "Mg 37%, O 34%, Al 27%"}, {"frequency_cm-1": 252, "symmetry": "B2", "relative_intensity": null, "raman_active": false, "kinetic_energy": "Al 72%, O 28%"}, {"frequency_cm-1": 253, "symmetry": "A2", "relative_intensity": null, "raman_active": false, "kinetic_energy": "Al 73%, O 27%"}, {"frequency_cm-1": 255, "symmetry": "E2", "relative_intensity": null, "raman_active": true, "kinetic_energy": "Al 50%, O 27%, Mg 22%"}, {"frequency_cm-1": 264, "symmetry": "A2", "relative_intensity": null, "raman_active": false, "kinetic_energy": "Al 78%, O 22%"}, {"frequency_cm-1": 266, "symmetry": "B2", "relative_intensity": null, "raman_active": false, "kinetic_energy": "Al 79%, O 21%"}, {"frequency_cm-1": 273, "symmetry": "E2", "relative_intensity": null, "raman_active": true, "kinetic_energy": "O 34%, Al 34%, Mg 23%"}, {"frequency_cm-1": 276, "symmetry": "E1 (⊥ c)", "relative_intensity": 0, "raman_active": true, "kinetic_energy": "Al 62%, O 23%"}, {"frequency_cm-1": 281, "symmetry": "E2", "relative_intensity": null, "raman_active": true, "kinetic_energy": "Al 38%, O 31%, Mg 30%"}, {"frequency_cm-1": 283, "symmetry": "A1 (∥ c)", "relative_intensity": 0, "raman_active": true, "kinetic_energy": "Mg 47%, O 30%, Al 23%"}, {"frequency_cm-1": 301, "symmetry": "E1 (⊥ c)", "relative_intensity": 0, "raman_active": true, "kinetic_energy": "Al 53%, O 35%"}, {"frequency_cm-1": 308, "symmetry": "B1", "relative_intensity": null, "raman_active": false, "kinetic_energy": "Mg 79%"}, {"frequency_cm-1": 309, "symmetry": "E2", "relative_intensity": null, "raman_active": true, "kinetic_energy": "Mg 44%, Al 35%, O 21%"}, {"frequency_cm-1": 311, "symmetry": "E1 (⊥ c)", "relative_intensity": 0, "raman_active": true, "kinetic_energy": "Mg 46%, Al 28%, O 26%"}, {"frequency_cm-1": 317, "symmetry": "A1 (∥ c)", "relative_intensity": 0, "raman_active": true, "kinetic_energy": "Mg 67%, Al 19%"}, {"frequency_cm-1": 319, "symmetry": "E1 (⊥ c)", "relative_intensity": 5, "raman_active": true, "kinetic_energy": "Mg 49%, O 34%, Al 17%"}, {"frequency_cm-1": 319, "symmetry": "E2", "relative_intensity": null, "raman_active": true, "kinetic_energy": "O 39%, Al 36%, Mg 25%"}, {"frequency_cm-1": 322, "symmetry": "A1 (∥ c)", "relative_intensity": 8, "raman_active": true, "kinetic_energy": "Mg 65%, O 22%"}, {"frequency_cm-1": 322, "symmetry": "B1", "relative_intensity": null, "raman_active": false, "kinetic_energy": "Mg 60%, O 20%, Al 19%"}, {"frequency_cm-1": 328, "symmetry": "E1 (⊥ c)", "relative_intensity": 0, "raman_active": true, "kinetic_energy": "Al 37%, O 36%, Mg 26%"}, {"frequency_cm-1": 346, "symmetry": "E2", "relative_intensity": null, "raman_active": true, "kinetic_energy": "Al 47%, O 28%, Mg 25%"}, {"frequency_cm-1": 347, "symmetry": "B1", "relative_intensity": null, "raman_active": false, "kinetic_energy": "Mg 57%, Al 27%, O 16%"}, {"frequency_cm-1": 352, "symmetry": "A1 (∥ c)", "relative_intensity": 0, "raman_active": true, "kinetic_energy": "O 36%, Mg 36%, Al 27%"}, {"frequency_cm-1": 363, "symmetry": "E2", "relative_intensity": null, "raman_active": true, "kinetic_energy": "O 75%, Al 18%"}, {"frequency_cm-1": 366, "symmetry": "B2", "relative_intensity": null, "raman_active": false, "kinetic_energy": "O 98%"}, {"frequency_cm-1": 372, "symmetry": "E1 (⊥ c)", "relative_intensity": 0, "raman_active": true, "kinetic_energy": "O 85%"}, {"frequency_cm-1": 379, "symmetry": "A2", "relative_intensity": null, "raman_active": false, "kinetic_energy": "O 96%"}, {"frequency_cm-1": 379, "symmetry": "E2", "relative_intensity": null, "raman_active": true, "kinetic_energy": "O 70%, Al 24%"}, {"frequency_cm-1": 379, "symmetry": "A1 (∥ c)", "relative_intensity": 0, "raman_active": true, "kinetic_energy": "Al 42%, O 36%, Mg 21%"}, {"frequency_cm-1": 384, "symmetry": "E1 (⊥ c)", "relative_intensity": 0, "raman_active": true, "kinetic_energy": "O 60%, Al 33%"}, {"frequency_cm-1": 393, "symmetry": "A2", "relative_intensity": null, "raman_active": false, "kinetic_energy": "O 99%"}, {"frequency_cm-1": 401, "symmetry": "B1", "relative_intensity": null, "raman_active": false, "kinetic_energy": "O 46%, Al 27%, Mg 20%"}, {"frequency_cm-1": 407, "symmetry": "E1 (⊥ c)", "relative_intensity": 0, "raman_active": true, "kinetic_energy": "Al 72%, O 24%"}, {"frequency_cm-1": 407, "symmetry": "E2", "relative_intensity": null, "raman_active": true, "kinetic_energy": "Al 53%, O 46%"}, {"frequency_cm-1": 409, "symmetry": "B2", "relative_intensity": null, "raman_active": false, "kinetic_energy": "O 100%"}, {"frequency_cm-1": 418, "symmetry": "E1 (⊥ c)", "relative_intensity": 4, "raman_active": true, "kinetic_energy": "O 78%, Al 20%"}, {"frequency_cm-1": 420, "symmetry": "E2", "relative_intensity": null, "raman_active": true, "kinetic_energy": "O 78%, Al 19%"}, {"frequency_cm-1": 437, "symmetry": "E1 (⊥ c)", "relative_intensity": 1, "raman_active": true, "kinetic_energy": "O 78%, Al 17%"}, {"frequency_cm-1": 440, "symmetry": "A1 (∥ c)", "relative_intensity": 11, "raman_active": true, "kinetic_energy": "O 54%, Al 36%"}, {"frequency_cm-1": 440, "symmetry": "E2", "relative_intensity": null, "raman_active": true, "kinetic_energy": "O 83%"}, {"frequency_cm-1": 451, "symmetry": "E1 (⊥ c)", "relative_intensity": 2, "raman_active": true, "kinetic_energy": "O 76%, Al 20%"}, {"frequency_cm-1": 455, "symmetry": "E2", "relative_intensity": null, "raman_active": true, "kinetic_energy": "O 57%, Al 25%, Mg 16%"}, {"frequency_cm-1": 461, "symmetry": "B2", "relative_intensity": null, "raman_active": false, "kinetic_energy": "O 77%, Al 23%"}, {"frequency_cm-1": 469, "symmetry": "A2", "relative_intensity": null, "raman_active": false, "kinetic_energy": "O 81%, Al 19%"}, {"frequency_cm-1": 476, "symmetry": "E1 (⊥ c)", "relative_intensity": 8, "raman_active": true, "kinetic_energy": "O 70%, Al 29%"}, {"frequency_cm-1": 479, "symmetry": "B1", "relative_intensity": null, "raman_active": false, "kinetic_energy": "O 50%, Al 42%"}, {"frequency_cm-1": 486, "symmetry": "E2", "relative_intensity": null, "raman_active": true, "kinetic_energy": "O 52%, Al 44%"}, {"frequency_cm-1": 488, "symmetry": "A2", "relative_intensity": null, "raman_active": false, "kinetic_energy": "O 75%, Al 25%"}, {"frequency_cm-1": 489, "symmetry": "E1 (⊥ c)", "relative_intensity": 100, "raman_active": true, "kinetic_energy": "O 52%, Al 42%"}, {"frequency_cm-1": 489, "symmetry": "E2", "relative_intensity": null, "raman_active": true, "kinetic_energy": "Al 51%, O 46%"}, {"frequency_cm-1": 491, "symmetry": "B2", "relative_intensity": null, "raman_active": false, "kinetic_energy": "O 77%, Al 23%"}, {"frequency_cm-1": 494, "symmetry": "E2", "relative_intensity": null, "raman_active": true, "kinetic_energy": "O 71%, Al 20%"}, {"frequency_cm-1": 496, "symmetry": "A1 (∥ c)", "relative_intensity": 20, "raman_active": true, "kinetic_energy": "O 69%, Al 24%"}, {"frequency_cm-1": 498, "symmetry": "E1 (⊥ c)", "relative_intensity": 1, "raman_active": true, "kinetic_energy": "O 50%, Al 39%"}, {"frequency_cm-1": 512, "symmetry": "E1 (⊥ c)", "relative_intensity": 0, "raman_active": true, "kinetic_energy": "O 48%, Al 34%"}, {"frequency_cm-1": 514, "symmetry": "E2", "relative_intensity": null, "raman_active": true, "kinetic_energy": "Al 41%, O 40%"}, {"frequency_cm-1": 525, "symmetry": "E2", "relative_intensity": null, "raman_active": true, "kinetic_energy": "O 53%, Al 45%"}, {"frequency_cm-1": 534, "symmetry": "B1", "relative_intensity": null, "raman_active": false, "kinetic_energy": "O 77%"}, {"frequency_cm-1": 538, "symmetry": "E1 (⊥ c)", "relative_intensity": 10, "raman_active": true, "kinetic_energy": "O 53%, Al 37%"}, {"frequency_cm-1": 550, "symmetry": "E1 (⊥ c)", "relative_intensity": 7, "raman_active": true, "kinetic_energy": "O 58%, Al 25%, Mg 15%"}, {"frequency_cm-1": 552, "symmetry": "E2", "relative_intensity": null, "raman_active": true, "kinetic_energy": "O 67%, Mg 17%, Al 16%"}, {"frequency_cm-1": 554, "symmetry": "B1", "relative_intensity": null, "raman_active": false, "kinetic_energy": "O 67%, Al 21%"}, {"frequency_cm-1": 555, "symmetry": "A1 (∥ c)", "relative_intensity": 13, "raman_active": true, "kinetic_energy": "O 68%, Al 28%"}, {"frequency_cm-1": 564, "symmetry": "A1 (∥ c)", "relative_intensity": 4, "raman_active": true, "kinetic_energy": "O 61%, Al 27%"}, {"frequency_cm-1": 583, "symmetry": "B1", "relative_intensity": null, "raman_active": false, "kinetic_energy": "O 63%, Al 24%"}, {"frequency_cm-1": 586, "symmetry": "E2", "relative_intensity": null, "raman_active": true, "kinetic_energy": "O 85%"}, {"frequency_cm-1": 587, "symmetry": "E1 (⊥ c)", "relative_intensity": 2, "raman_active": true, "kinetic_energy": "O 76%"}, {"frequency_cm-1": 599, "symmetry": "B1", "relative_intensity": null, "raman_active": false, "kinetic_energy": "Al 51%, O 48%"}, {"frequency_cm-1": 599, "symmetry": "E1 (⊥ c)", "relative_intensity": 3, "raman_active": true, "kinetic_energy": "O 94%"}, {"frequency_cm-1": 605, "symmetry": "E2", "relative_intensity": null, "raman_active": true, "kinetic_energy": "O 64%, Al 27%"}, {"frequency_cm-1": 606, "symmetry": "A1 (∥ c)", "relative_intensity": 4, "raman_active": true, "kinetic_energy": "Al 64%, O 25%"}, {"frequency_cm-1": 610, "symmetry": "E2", "relative_intensity": null, "raman_active": true, "kinetic_energy": "O 92%"}, {"frequency_cm-1": 622, "symmetry": "E1 (⊥ c)", "relative_intensity": 0, "raman_active": true, "kinetic_energy": "O 61%, Al 28%"}, {"frequency_cm-1": 625, "symmetry": "A1 (∥ c)", "relative_intensity": 14, "raman_active": true, "kinetic_energy": "O 67%, Al 30%"}, {"frequency_cm-1": 635, "symmetry": "A1 (∥ c)", "relative_intensity": 5, "raman_active": true, "kinetic_energy": "Al 59%, O 38%"}, {"frequency_cm-1": 639, "symmetry": "B1", "relative_intensity": null, "raman_active": false, "kinetic_energy": "Al 71%, O 28%"}, {"frequency_cm-1": 644, "symmetry": "B1", "relative_intensity": null, "raman_active": false, "kinetic_energy": "Al 55%, O 42%"}, {"frequency_cm-1": 648, "symmetry": "E1 (⊥ c)", "relative_intensity": 0, "raman_active": true, "kinetic_energy": "O 80%"}, {"frequency_cm-1": 655, "symmetry": "E2", "relative_intensity": null, "raman_active": true, "kinetic_energy": "O 76%, Al 16%"}, {"frequency_cm-1": 661, "symmetry": "E2", "relative_intensity": null, "raman_active": true, "kinetic_energy": "O 85%"}, {"frequency_cm-1": 664, "symmetry": "E1 (⊥ c)", "relative_intensity": 4, "raman_active": true, "kinetic_energy": "O 90%"}, {"frequency_cm-1": 671, "symmetry": "E1 (⊥ c)", "relative_intensity": 14, "raman_active": true, "kinetic_energy": "O 82%"}, {"frequency_cm-1": 674, "symmetry": "A1 (∥ c)", "relative_intensity": 2, "raman_active": true, "kinetic_energy": "Al 53%, O 45%"}, {"frequency_cm-1": 675, "symmetry": "E2", "relative_intensity": null, "raman_active": true, "kinetic_energy": "O 82%"}, {"frequency_cm-1": 691, "symmetry": "B1", "relative_intensity": null, "raman_active": false, "kinetic_energy": "O 69%, Al 25%"}, {"frequency_cm-1": 693, "symmetry": "A1 (∥ c)", "relative_intensity": 8, "raman_active": true, "kinetic_energy": "O 72%, Al 25%"}, {"frequency_cm-1": 710, "symmetry": "E1 (⊥ c)", "relative_intensity": 5, "raman_active": true, "kinetic_energy": "O 77%, Al 22%"}, {"frequency_cm-1": 710, "symmetry": "E2", "relative_intensity": null, "raman_active": true, "kinetic_energy": "O 78%, Al 22%"}, {"frequency_cm-1": 717, "symmetry": "A1 (∥ c)", "relative_intensity": 0, "raman_active": true, "kinetic_energy": "O 75%, Al 20%"}, {"frequency_cm-1": 723, "symmetry": "B1", "relative_intensity": null, "raman_active": false, "kinetic_energy": "O 79%, Al 20%"}, {"frequency_cm-1": 749, "symmetry": "E2", "relative_intensity": null, "raman_active": true, "kinetic_energy": "Be 52%, O 28%, Al 20%", "motion": "stretches Be–O"}, {"frequency_cm-1": 750, "symmetry": "E1 (⊥ c)", "relative_intensity": 19, "raman_active": true, "kinetic_energy": "Be 51%, O 29%, Al 20%", "motion": "stretches Be–O"}, {"frequency_cm-1": 755, "symmetry": "B1", "relative_intensity": null, "raman_active": false, "kinetic_energy": "O 89%"}, {"frequency_cm-1": 757, "symmetry": "A1 (∥ c)", "relative_intensity": 0, "raman_active": true, "kinetic_energy": "O 90%"}, {"frequency_cm-1": 766, "symmetry": "A1 (∥ c)", "relative_intensity": 0, "raman_active": true, "kinetic_energy": "O 96%"}, {"frequency_cm-1": 770, "symmetry": "B1", "relative_intensity": null, "raman_active": false, "kinetic_energy": "O 89%"}, {"frequency_cm-1": 775, "symmetry": "A1 (∥ c)", "relative_intensity": 0, "raman_active": true, "kinetic_energy": "O 96%"}, {"frequency_cm-1": 788, "symmetry": "B1", "relative_intensity": null, "raman_active": false, "kinetic_energy": "O 85%"}, {"frequency_cm-1": 796, "symmetry": "B1", "relative_intensity": null, "raman_active": false, "kinetic_energy": "O 87%"}, {"frequency_cm-1": 817, "symmetry": "A1 (∥ c)", "relative_intensity": 0, "raman_active": true, "kinetic_energy": "O 74%, Al 20%"}, {"frequency_cm-1": 835, "symmetry": "A1 (∥ c)", "relative_intensity": 0, "raman_active": true, "kinetic_energy": "O 59%, Al 39%"}, {"frequency_cm-1": 838, "symmetry": "B1", "relative_intensity": null, "raman_active": false, "kinetic_energy": "O 54%, Al 36%"}, {"frequency_cm-1": 856, "symmetry": "B1", "relative_intensity": null, "raman_active": false, "kinetic_energy": "O 57%, Al 37%"}, {"frequency_cm-1": 953, "symmetry": "A1 (∥ c)", "relative_intensity": 4, "raman_active": true, "kinetic_energy": "Be 64%, O 29%", "motion": "stretches Be–O"}, {"frequency_cm-1": 986, "symmetry": "B1", "relative_intensity": null, "raman_active": false, "kinetic_energy": "Be 60%, O 32%", "motion": "stretches Be–O"}]}, "structure": {"cell": {"a": 5.68, "c": 18.323}, "sites": [["Mg", "2a", 0, 0, 0], ["Mg", "2a", 0, 0, 0.2008], ["Mg", "2b", "1/3", "2/3", 0.2665], ["Be", "2b", "1/3", "2/3", 0.0038], ["Al", "2b", "1/3", "2/3", 0.4506], ["Al", "2b", "1/3", "2/3", 0.733], ["Al", "6c", 0.1669, 0.8331, 0.8609], ["Al", "6c", 0.4984, 0.5016, 0.1066], ["O", "2a", 0, 0, 0.3088], ["O", "2b", "1/3", "2/3", 0.1615], ["O", "2b", "1/3", "2/3", 0.5483], ["O", "2b", "1/3", "2/3", 0.9165], ["O", "6c", 0.1618, 0.8382, 0.4175], ["O", "6c", 0.1853, 0.8147, 0.0476], ["O", "6c", 0.1857, 0.8143, 0.6657], ["O", "6c", 0.4807, 0.5193, 0.8003]], "relaxed_in": "r²SCAN", "starting_structure": "a measured one from the Crystallography Open Database"}, "ground_state": {"method": "r²SCAN", "program": "dft", "energy_above_hull_meV_per_atom": 0, "magnetic_order": "none"}, "notes_on_the_results": {"notes": ["The Born charges, as means over directions and each element's atoms, are 2.06 for Mg, 1.73 for Be, 2.82 for Al and −1.91 for O.", "The remaining notes are on the crystal's structure and ground state.", "Learned potentials relaxed some other structures of this formula and put them higher, and DFT didn't calculate them, so one may still be lower."]}, "run_times": {"this_property": ["r²SCAN DFPT Γ-point phonons, permittivity and Born charges with their ground state (56 atoms, 32 k-points, further k-points of its own for the field's response): 8.3 min on 16 vCPUs (Intel Xeon)."]}}